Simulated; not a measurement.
{"formula": "FeRuRhGe", "space_group": "F-43m", "property": "orbital make-up of the electronic states", "method": {"name": "r²SCAN, with Löwdin's projections of the states", "program": "our DFT code", "known_error": "In our tests on 61 crystals, our DFT code and VASP agreed within 0.05 eV on a centre and 1 point on a share nine times in ten, but another choice of orbitals often changes a share by 10 to 60% of itself, and typically moves a centre by 0.1 eV, or by 0.3 for an early metal's d and 0.7 for a metal's p."}, "notes": ["Our DFT code projects the states on free atoms' orbitals, made orthogonal by Löwdin's method, and our own script averages over energy, so counts and shares are approximate.", "A shell's centre is the mean energy of the middle 80% of its filled states, over all its element's atoms, and its marks are the means around their 10% and 90% points. Its count includes its share of the bonds, so a formally empty shell has one too.", "Energies are from the Fermi level, and states are counted down to −12 eV, or −17 for Ge 4s and Ge 4p. A shell may have gaps between its marks, so its centre is a mean and needn't be a level. Weight in a distant band can pull a mark far out, and the centre too.", "Densities of states are of both spins, and are converged to about 5%, except beside narrow peaks and in dips. Those at the Fermi level are averaged over about 0.1 eV, so beside a steep edge they take in its tail.", "The rest of the states lies in shells that aren't named, such as most elements' outer s, or in no orbital, as between the atoms. Most metals' empty p shells aren't projected on, so their neighbours' counts and shares take in part of that weight.", "The remaining notes are on the crystal's structure and ground state.", "r²SCAN puts the magnetic metals Cr, Fe and Co too low in energy beside many of their compounds, so one that has been made can seem unstable, most of all where that element is among its competing phases.", "r²SCAN can give a metal moments that are too large, or that the real one lacks, and can choose the wrong order."], "caution": "The crystal's structure or ground state is in some doubt; see the notes after the results.", "values": {"filled_shells": {"Fe 3d": {"electrons_per_atom": 6.5, "centre_eV": -4.23, "lower_mark_eV": -6.0, "upper_mark_eV": -1.9}, "Ru 4d": {"electrons_per_atom": 7.6, "centre_eV": -3.16, "lower_mark_eV": -6.1, "upper_mark_eV": -1.3}, "Rh 4d": {"electrons_per_atom": 8.4, "centre_eV": -3.69, "lower_mark_eV": -6.1, "upper_mark_eV": -1.6}, "Ge 4s": {"electrons_per_atom": 1.3, "centre_eV": -10.59, "lower_mark_eV": -11.6, "upper_mark_eV": -5.5}, "Ge 4p": {"electrons_per_atom": 2.9, "centre_eV": -5.26, "lower_mark_eV": -7.2, "upper_mark_eV": -2.4}}, "states_at_the_fermi_level_per_eV_per_atom": 0.49, "mean_states_per_eV_per_atom_in_ranges_from_the_fermi_level": {"−1.5 to 0 eV": 0.39, "−0.3 to 0 eV": 0.26, "0 to 0.3 eV": 0.86, "0 to 1.5 eV": 1.07}, "shares_at_the_fermi_level_percent": {"Fe 3d": 46, "Rh 4d": 25, "Ru 4d": 14, "Ge 4p": 8, "Ge 4s": 1, "the rest": 6}, "states_at_the_fermi_level_per_eV_per_atom_of_its_element": {"Fe 3d": 0.91, "Ru 4d": 0.27, "Rh 4d": 0.5, "Ge 4s": 0.012, "Ge 4p": 0.16}}, "structure": {"cell": {"a": 5.983}, "sites": [["Fe", "4a", 0, 0, 0], ["Ru", "4c", 0.25, 0.25, 0.25], ["Rh", "4d", 0.75, 0.75, 0.75], ["Ge", "4b", 0.5, 0.5, 0.5]], "relaxed_in": "r²SCAN", "starting_structure": "a calculated one from the Alexandria database"}, "ground_state": {"method": "r²SCAN", "program": "our DFT code", "energy_above_hull_meV_per_atom": 2, "magnetic_order": "ferromagnetic"}, "notes_on_the_results": {"notes": ["Within 1.5 eV of the Fermi level the density of states, per eV and atom and averaged over about 0.1 eV, is highest (1.59) at +0.35 eV. It stays above half of that from +0.12 to +1.33 eV. Within 1.5 eV of the Fermi level it is lowest (0.089) at −0.35 eV.", "The remaining notes are on the crystal's structure and ground state.", "The ground state leaves out spin–orbit coupling, which is strong on Ru, and can change or remove the moments, and with them the order and any gap."]}, "run_times": {"this_property": ["Our DFT code, r²SCAN single point with density of states (4 atoms, 10×10×10 k-mesh, 19×19×19 k-mesh for the density of states, spin-polarised): 49 s on 4 vCPUs (AMD EPYC)."]}}